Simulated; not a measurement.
{"formula": "Y3CuGeSe7", "space_group": "P6_3", "property": "point defect", "of": {"defect": "Y on Cu's site"}, "method": {"name": "r²SCAN supercell at one k-point, searched from several starting structures in PBEsol, corrected for its size, and set against HSE06's band edges", "program": "VASP 6.6.1, with our DFT code for the band edges and the permittivity, and pydefect 0.10.1 for the correction"}, "notes": ["Charges from +2 to 0 were calculated, in a supercell of 48 atoms whose images lie 10.3 Å apart. There, at one mean-value k-point, away from Γ, VASP relaxed ten defect structures with PBEsol, and then, with r²SCAN, the best at each charge that the defect held. A relaxation stops, often at its first step in the second functional, once it is predicted to gain under 4 meV more in the first or 8 meV in the second, and that gain is counted. One that runs out of steps may have up to 50 meV left. The size correction (after Kumagai and Oba) uses a static permittivity of 16.2 to 16.9 by axis.", "The remaining notes are on the crystal's structure and ground state.", "r²SCAN puts Cu's and Ag's filled d levels too high, so such a compound's gap is typically 0.6 to 1.1 eV too narrow, and can close."], "caution": "Some of these results are doubtful; see the notes after them.", "values": {"host_band_gap_eV": 2.06, "stable_charges": [2, 0], "further_charges_may_be_stable": true, "transition_levels": [{"charges": "+2/0", "above_valence_band_eV": 1.87, "below_conduction_band_eV": 0.19}], "formation_energy_with_fermi_level_at_valence_band_top_eV": {"+2": -0.26, "0": 3.48}, "formation_energy_with_fermi_level_in_mid_gap_eV": 1.8, "growth_for_these_energies": {"favours_the_defect": "most", "chemical_potentials_from_elements_at_0_K_eV": {"Y": -4.78, "Cu": -0.2}, "in_equilibrium_with": ["the phases into which the crystal would decompose, in its place", "elemental Ge", "solid GeSe₂ from the Materials Project", "solid Y₂Se₃ from the Materials Project", "solid Cu₅Ge₂Se₇ (structure by analogy)"]}}, "structure": {"cell": {"a": 10.267, "c": 6.18}, "sites": [["Y", "6c", 0.1406, 0.3573, 0], ["Cu", "2a", 0, 0, 0.4282], ["Ge", "2b", "1/3", "2/3", 0.5832], ["Se", "2b", "1/3", "2/3", 0.2038], ["Se", "6c", 0.0938, 0.5724, 0.7456], ["Se", "6c", 0.1064, 0.2615, 0.4491]], "relaxed_in": "r²SCAN", "starting_structure": "a calculated one from the Materials Project"}, "ground_state": {"method": "r²SCAN", "program": "our DFT code", "energy_above_hull_meV_per_atom": 9, "magnetic_order": "none"}, "notes_on_the_results": {"notes": ["Aligned by the mean electrostatic potential, HSE06's valence-band top lies 0.40 eV below r²SCAN's, and its conduction-band bottom 0.17 eV above r²SCAN's, whose gap is 1.49 eV with the supercell's settings. Unless it is said below, a deep level stays put while those edges move, so its depth changes by that edge's shift.", "The level (+2/0) takes more than one electron at once, but there the charge +1 lies 0.09 eV higher by a hydrogen-like estimate, so near that a negative U isn't shown. At a charge of 0 the electron has a wide orbital made of the band's own states, so that electron's energy is counted from the conduction-band bottom, and moves with it from r²SCAN to HSE06.", "At a charge of +2, it has 6 Se at 2.71 to 2.90 Å and 1 Cu at 2.82 Å, where Cu had 3 Se at 2.34 Å, and lies 1.2 Å off the site, and one Cu atom has moved 0.9 Å away from the defect's site. At a charge of 0, it has 6 Se at 2.72 to 2.88 Å and 1 Cu at 2.82 Å, where Cu had 3 Se at 2.34 Å, and lies 1.2 Å off the site, and one Cu atom has moved 1.0 Å away from the defect's site.", "These energies put the crystal 9 meV per atom above its competing phases of other formulas, which is within the functional's error, so it is taken as level with them, which narrows the chemical potentials' range or fixes them.", "No run was made at a negative charge, since the search stops where PBEsol shows no level of the defect's own for more electrons, so such a state isn't ruled out.", "With the Fermi level less than 0.13 eV above the valence-band top its energy is below zero, so it would form until it had pushed the Fermi level back.", "Only the nearest neighbours are listed, so longer bonds may be left out. Where Y has a partly filled d shell, its levels are less sure, since r²SCAN misplaces such a shell."], "on_the_method": {"known_error": "This sort of defect wasn't checked systematically, but donors' levels deeper than 0.1 eV were 0.4 eV from measured ones on average, and anion vacancies' 0.6 eV; formation energies were 0.5 eV off for Schottky and Frenkel pairs, nearly all in halides, and a like calculation of neutral oxygen vacancies was 0.8 eV off."}}, "run_times": {"this_property": ["Our DFT code, r²SCAN single point (24 atoms, 36 k-points): 33 s on 4 vCPUs (AMD EPYC).", "Our DFT code, HSE06 single point with band energies (24 atoms, 45 k-points, bands at 2 k-points): 3.8 min on 32 vCPUs (AMD EPYC).", "Our DFT code, r²SCAN single point with band energies (24 atoms, 45 k-points, bands at 4 k-points): 33 s on 4 vCPUs (AMD EPYC).", "Our DFT code, r²SCAN DFPT Γ-point phonons, permittivity and Born charges with their ground state (24 atoms, 45 k-points, further k-points of its own for the field's response): 3.3 min on 16 vCPUs (AMD EPYC).", "pydefect, finite-size charge corrections, 6 runs: 2 s each on 4 vCPUs (Intel Xeon), summing to 12 s.", "Its runs, timed or not, include those on the perfect crystal, and any on an element, but not those behind its hull of competing phases."]}}